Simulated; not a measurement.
{"formula": "BaMg2PdGa", "space_group": "P4/mmm", "property": "electric field gradients and quadrupole couplings", "method": {"name": "r²SCAN", "program": "our DFT code", "known_error": "These runs use our DFT code's usual PAW data, as the ground state did."}, "notes": ["The gradients are for atoms at rest. Vzz is the tensor's principal value of largest size. A coupling is the size of eQVzz/h, for the isotope's tabulated quadrupole moment Q (Stone, IAEA, INDC(NDS)-0833, 2021).", "The gradients are those of the magnetic state, whose order, uneven filling of the orbitals or slight distortion can give a site a gradient or an asymmetry that the structure's symmetry forbids. Where it makes a site's atoms differ, the largest is given. An NQR line leaves out the hyperfine field of that order, which would split it.", "The remaining notes are on the crystal's structure and ground state.", "r²SCAN can give a metal moments that are too large, or that the real one lacks, and can choose the wrong order."], "caution": "Some of these results are doubtful; see the notes after them.", "values": {"sites": {"Ba": {"Vzz_1e21_V_per_m2": -0.04}, "Mg": {"Vzz_1e21_V_per_m2": -3.78, "asymmetry": 0.24, "isotope": "25Mg", "quadrupole_coupling_size_MHz": 18.2, "highest_NQR_line_MHz": 5.4}, "Pd": {"Vzz_1e21_V_per_m2": -4.08, "asymmetry": 0.0, "isotope": "105Pd", "quadrupole_coupling_size_MHz": 65.1, "highest_NQR_line_MHz": 19.5}, "Ga": {"Vzz_1e21_V_per_m2": -15.8, "asymmetry": 0.0, "Vzz_axis": "along c (towards a neighbouring Pd)", "isotope": "69Ga", "quadrupole_coupling_size_MHz": 65.2, "highest_NQR_line_MHz": 32.6}}}, "structure": {"cell": {"a": 5.104, "c": 4.916}, "sites": [["Ba", "1a", 0, 0, 0], ["Mg", "2e", 0, 0.5, 0.5], ["Pd", "1d", 0.5, 0.5, 0.5], ["Ga", "1c", 0.5, 0.5, 0]], "relaxed_in": "r²SCAN", "starting_structure": "a calculated one from the Alexandria database"}, "ground_state": {"method": "r²SCAN", "program": "our DFT code", "energy_above_hull_meV_per_atom": 99, "magnetic_order": "ferromagnetic"}, "notes_on_the_results": {"notes": ["The gradient at Pd is what is left of large parts that cancel. In our repeats of gradients over 0.3 × 10²¹ V/m² that passed our other checks, our DFT code's and VASP's sizes differed by over a quarter at 3 of 36 sites of Pd.", "At Ba, Mg and Pd, a coarser mesh of k-points may change the gradient by up to a quarter, or by 0.04 × 10²¹ V/m² where it is small.", "At Ba the asymmetry comes out as 0.00, and 137Ba's coupling and highest NQR line as 0.227 and 0.113 MHz. Only Vzz is given as a value, and it shows only that the gradient is near zero, since in a metal so small a one may be mostly the k-mesh's noise."]}, "run_times": {"this_property": ["Our DFT code, r²SCAN single point with electric field gradients (5 atoms, 3,168 k-points, spin-polarised): 89 s on 4 vCPUs (Intel Xeon).", "Our DFT code, r²SCAN single point with electric field gradients on a coarser k-mesh as a check (5 atoms, 1,458 k-points, spin-polarised): 1.8 min on 4 vCPUs (Intel Xeon).", "Together these used 13 vCPU-minutes."]}}